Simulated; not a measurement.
{"formula": "K2TiTe2Se", "space_group": "P-1", "property": "relaxed structure and formation energy", "method": {"name": "r²SCAN+rVV10", "program": "dft"}, "notes": ["A learned potential took the relaxation's first steps, and DFT finished it. No distortion of lower symmetry was looked for, except any that an order of spins or orbitals brings, so the crystal may be unstable against one.", "The values with spin–orbit coupling rest on a further run, with no atom moved. All the others leave it out.", "The hull is built from a list of measured and predicted phases of these elements, in the same method. Most of those were relaxed by a learned potential and then loosely by DFT, which in a few left the potential's cell as it was.", "In our tests the cohesive energies of 22 transition metals missed by 0.4 eV per atom on average, and a compound carries its elements' errors in proportion.", "A label such as K1 counts that element's sites, in the structure's order.", "Our list of phases has no other structure of this formula, so none was compared.", "Without spin–orbit coupling, a narrow gap in r²SCAN+rVV10 of a compound of Sb, Te, Hg or Tl can be too wide as well as too narrow."], "structure": {"cell": {"a": 7.136, "b": 7.724, "c": 8.896, "alpha": 74.86, "beta": 72.06, "gamma": 69.18}, "sites": [["K", "2i", 0.0936, 0.1822, 0.1455], ["K", "2i", 0.3629, 0.5352, 0.3182], ["Ti", "2i", 0.3715, 0.0536, 0.6762], ["Te", "2i", 0.1452, 0.3835, 0.7285], ["Te", "2i", 0.3792, 0.8088, 0.9311], ["Se", "2i", 0.2849, 0.9362, 0.4833]], "relaxed_in": "r²SCAN+rVV10", "before_relaxation": {"source": "a guess, made by putting other elements into another crystal's structure, and relaxing or resizing it with learned potentials", "space_group": "P-1", "cell": {"a": 7.226, "b": 7.897, "c": 9.058, "alpha": 74.54, "beta": 70.76, "gamma": 68.05}, "sites": [["K", "2i", 0.098, 0.1857, 0.1418], ["K", "2i", 0.3539, 0.5481, 0.3181], ["Ti", "2i", 0.3705, 0.0544, 0.6749], ["Te", "2i", 0.1518, 0.3853, 0.7287], ["Te", "2i", 0.3762, 0.81, 0.9261], ["Se", "2i", 0.2827, 0.9478, 0.484]]}}, "values": {"formation_energy_eV_per_atom": -1.19, "energy_above_hull_meV_per_atom": 25, "cohesive_energy_eV_per_atom": 3.6, "band_gap_eV": 0.99, "gap_is_direct": false, "least_direct_gap_eV": 1.02, "density_g_per_cm3": 3.56, "volume_Å3_per_atom": 35.81, "magnetic_order": "none", "formation_energy_with_spin_orbit_eV_per_atom": -1.187, "band_gap_with_spin_orbit_eV": 0.95, "least_direct_gap_with_spin_orbit_eV": 0.98, "dimensions_of_bonding": 3, "is_polar": false, "nearest_neighbours_Å": {"Ti–Se": 2.44, "Ti–Te": 2.55, "K–Te": 3.48}, "neighbours": {"K1": "5 Te at 3.48 to 3.63 Å and 2 Se at 3.49 and 3.70 Å", "K2": "5 Te at 3.53 to 3.66 Å and 2 Se at 3.56 and 3.95 Å [1 more Se at 4.65 Å]", "Ti": "2 Se at 2.44 and 2.45 Å, 2 Te at 2.55 and 2.56 Å and 1 Ti at 3.26 Å [TiSe₂Te₂ tetrahedron, angles 97 to 115°]", "Te1": "1 Ti at 2.56 Å and 5 K at 3.48 to 3.66 Å", "Te2": "1 Ti at 2.55 Å and 5 K at 3.52 to 3.63 Å", "Se": "2 Ti at 2.44 and 2.45 Å (83° apart) and 4 K at 3.49 to 3.95 Å"}, "lowest_mixture_of_other_formulas": [{"formula": "K2TiTeSe2", "space_group": "Cmcm", "share_of_atoms": 0.5, "formation_energy_eV_per_atom": -1.345, "structure_is_from": "OQMD"}, {"formula": "K4TiTe4", "space_group": "P4_2/nmc", "share_of_atoms": 0.375, "formation_energy_eV_per_atom": -1.169, "structure_is_by_analogy": true}, {"formula": "TiTe2", "space_group": "P-3m1", "share_of_atoms": 0.125, "formation_energy_eV_per_atom": -0.83, "structure_is_from": "the Materials Project"}], "energy_above_that_mixture_meV_per_atom": 25}, "notes_on_the_results": {"notes": ["Through its 2 Te and 2 Se, Ti shares an edge with 1 Ti. That count leaves out K.", "The formation energy is relative to bcc K, ω-Ti (lower in r²SCAN+rVV10 than its usual form), trigonal Te and trigonal Se.", "The relaxed crystal is itself among the listed phases, one built by analogy with a form of Rb₂TiTe₂Se.", "No lower state came from starting with parallel or opposed spins.", "The band gap is indirect, from a point near k = (0.14, 0.33, 0.36) to Γ. The least direct gap lies at a point near k = (0.07, 0.27, 0.26). Here k is in the reciprocal axes of the conventional cell."], "on_the_method": {"known_error": "On compounds with a large volume per atom in our tests, it missed measured formation enthalpies by 0.06 eV per atom and volumes by 1.7% on average. Its competing phases and elements may have used any of our builds. Put on one zero, their energies agreed within 0.13 meV per atom in nine of ten, but about one magnetic run in fifty ended in another state."}}, "run_times": {"relaxation_and_ground_state": ["The learned potential PET-MAD, first guess at the structure, which DFT may not use (12 atoms): 11 s on 4 vCPUs (AMD EPYC).", "r²SCAN+rVV10 single point (12 atoms, 36 k-points, spin-polarised): 19 s on 16 vCPUs (Intel Xeon).", "r²SCAN+rVV10 single point, 3 runs (12 atoms, 18 k-points): from 10 s (light settings) to 24 s (spin-polarised, light settings) on 4 vCPUs (Intel Xeon), summing to 53 s.", "r²SCAN+rVV10 relaxation, 2 runs (12 atoms): 21 s (100 k-points, 2 steps) and 23 s (36 k-points, 7 steps) on 16 vCPUs (Intel Xeon).", "r²SCAN+rVV10 single point with band energies, 3 runs (12 atoms, 36 k-points): from 9 s (bands at 15 k-points) to 27 s (bands at 93 k-points) on 16 vCPUs (Intel Xeon), summing to 49 s.", "r²SCAN+rVV10+SOC single point with band energies (12 atoms, 18 k-points, bands at 15 k-points): 21 s on 16 vCPUs (Intel Xeon).", "Together these used 40 vCPU-minutes."]}}